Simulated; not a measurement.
{"formula": "HfFeIrGa", "space_group": "F-43m", "property": "magnetic ground state among collinear orders", "method": {"name": "r²SCAN", "program": "dft", "known_error": "On metals of V to Ni other than oxides and halides in our tests, it told rightly whether a magnet has a net moment or is an antiferromagnet in 82 of 96, made strong magnets' net moments 14% too large on average, and gave moments to 13 of 22 that have no magnetic order. Its competing phases and elements may have used one too. Put on one zero, their energies agreed within 0.13 meV per atom in nine of ten, but about one magnetic run in fifty ended in another state."}, "notes": ["The moments are spins alone, and a site's is that within a sphere whose radius is about 0.4 of its atom's shortest bond.", "The values with spin–orbit coupling rest on a further run, with no atom moved and the spins started along c. All the others leave it out.", "r²SCAN puts the magnetic metals Cr, Fe and Co too low in energy beside many of their compounds, so one that has been made can seem unstable, most of all where that element is among its competing phases.", "Plain r²SCAN's moments in the antiferromagnetic metals that we tested were about right where the measured ones are large, but 1 to 2 μB too high where those are about 2 μB or less. Plain r²SCAN also gives moments, small or large, to many metals that have no magnetic order."], "caution": "Some of these results are doubtful; see the notes after them.", "values": {"magnetic_order": "antiferromagnetic", "kind_of_order_is_decided_in_this_method": true, "net_moment_μB_per_formula_unit": 0.0, "site_moments_μB": {"Fe": [1.05, -1.05]}, "with_spin_orbit": {"sizes_of_spin_moments_μB": {"Fe": 1.06}}, "without_it_on_the_same_k_points": {"sizes_of_spin_moments_μB": {"Fe": 1.07}}, "list_of_orders": [{"order": "the ground state's order (spins opposed in half of the Fe–Fe pairs at 4.35 Å and all at 6.15 Å)", "energy_meV_per_magnetic_atom": -24}, {"order": "no moments", "energy_meV_per_magnetic_atom": 0}, {"order": "spins opposed in 2/3 of the Fe–Fe pairs at 4.35 Å and 1/3 at 6.15 Å (2.0 μB on Fe)", "energy_meV_per_magnetic_atom": 21}, {"order": "spins opposed in 2/3 of the Fe–Fe pairs at 4.35 Å and none at 6.15 Å (2.1 μB on Fe)", "energy_meV_per_magnetic_atom": 69}]}, "structure": {"cell": {"a": 6.168}, "sites": [["Hf", "4a", 0, 0, 0], ["Fe", "4c", 0.25, 0.25, 0.25], ["Ir", "4d", 0.75, 0.75, 0.75], ["Ga", "4b", 0.5, 0.5, 0.5]], "relaxed_in": "r²SCAN", "starting_structure": "a calculated one from the Open Quantum Materials Database"}, "ground_state": {"method": "r²SCAN", "program": "dft", "energy_above_hull_meV_per_atom": 151}, "notes_on_the_results": {"notes": ["By their coarse meshes of k-points, the list's energies can be several meV off.", "Spins are opposed in half of the Fe–Fe pairs at 4.36 Å and in all at 6.17 Å. The spins form alternating (111) layers, 3.6 Å apart. Only some starts reach its moments, and DFT often gives such a metal moments that the real one lacks, so this one's may not be real.", "This is the lowest state found from nine collinear starts. The list's distances and energies, per Fe, are from rougher runs with fewer k-points, on the structure relaxed from parallel spins. With the two compared states relaxed and with the full k-points, this state lies 27 meV per Fe below the state without moments.", "Spin–orbit coupling takes the ground state's density of states at the Fermi level from 0.04 to 0.09 per eV per atom."]}}